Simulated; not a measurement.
{"formula": "Mg2Mn2Ta2O9", "space_group": "P-3c1", "property": "phonon spectrum", "method": {"name": "harmonic phonons by finite displacements in r²SCAN+U", "program": "The DFT code for the forces and phonopy 4.13 for the interpolation, with our own scripts for the force constants and sums", "known_error": "In our tests of r²SCAN on magnetic insulators, mostly with a U, the highest optical frequency at Γ, without any longitudinal shift, was typically 1% from the measured one and at worst 35% (17 crystals), and the entropy, which lacks the spins' part, up to 22% too low (4)."}, "notes": ["The force constants are from frozen waves at 4 distinct wavevectors, on a superlattice that is at least 10 Å across.", "The LO–TO splitting is from Born charges and ε∞ found by perturbation theory with PBEsol+U, on the crystal as relaxed in PBEsol+U, with a U of 3.9 eV on Mn, so the longitudinal modes and the highest frequency are less sure than the rest.", "The sums over the modes are given whether or not the crystal survives to each temperature, and leave out anharmonicity, thermal expansion and the spins' part.", "An instability between the calculated wavevectors could be missed, as could a weak one to a uniform strain.", "The Debye temperature is that of a Debye spectrum with the same mean frequency, and can lie far from the usual one, which rests on the sound waves.", "The dispersion's lines are in the reciprocal axes of the conventional cell, and run from Γ up to the wave that doubles the primitive cell. A point with * is interpolated, which is least sure for the lowest branches, and can make a real mode imaginary. At ζ = 0 the longitudinal modes have their shift for that direction.", "The values leave out spin–orbit coupling.", "The remaining notes are on the crystal's structure and ground state.", "In our tests on oxides of divalent Mn or Ni, the gap in r²SCAN with a U was mostly too narrow, by up to 1.8 eV.", "r²SCAN+U can choose the wrong magnetic order, or give one to a crystal that really has none."], "structure": {"cell": {"a": 5.226, "c": 14.313}, "sites": [["Mg", "4d", "1/3", "2/3", 0.1907], ["Mn", "4d", "1/3", "2/3", 0.4794], ["Ta", "4c", 0, 0, 0.1456], ["O", "6f", 0.288, 0, 0.25], ["O", "12g", 0.0359, 0.3442, 0.5882]], "relaxed_in": "r²SCAN+U (U = 1.7 eV on Mn)", "starting_structure": "a calculated one from the Materials Project"}, "values": {"has_imaginary_modes": false, "highest_frequency_cm-1": 800, "optical_frequencies_at_gamma_cm-1": [68, 68, 68, 68, 106, 106, 112, 149, 155, 164, 164, 168, 178, 179, 179, 190, 190, 200, 200, 204, 209, 231, 240, 240, 243, 243, 244, 254, 254, 267, 267, 287, 293, 310, 310, 311, 311, 313, 330, 335, 335, 341, 341, 344, 344, 349, 361, 361, 361, 367, 368, 377, 377, 386, 386, 394, 394, 401, 401, 418, 436, 452, 455, 468, 468, 470, 470, 558, 558, 558, 558, 573, 605, 605, 609, 609, 617, 617, 634, 634, 636, 636, 684, 756, 794, 797, 800], "frequencies_at_zone_boundary_cm-1": {"A": [35, 35, 35, 35, 71, 71, 95, 95, 95, 95, 152, 152, 170, 170, 170, 170, 178, 178, 197, 197, 197, 197, 205, 205, 244, 244, 244, 244, 248, 248, 258, 258, 258, 258, 303, 303, 311, 311, 311, 311, 338, 338, 338, 338, 338, 338, 351, 351, 351, 351, 363, 363, 372, 372, 382, 382, 382, 382, 398, 398, 398, 398, 442, 442, 464, 464, 469, 469, 469, 469, 558, 558, 558, 558, 607, 607, 607, 607, 617, 617, 635, 635, 635, 635, 684, 684, 791, 791, 799, 799], "M": [88, 91, 93, 93, 96, 99, 106, 111, 116, 127, 135, 138, 150, 153, 157, 165, 167, 168, 180, 204, 205, 213, 216, 226, 236, 237, 246, 246, 252, 252, 255, 265, 268, 271, 275, 278, 280, 282, 285, 300, 301, 306, 309, 316, 336, 336, 347, 352, 356, 359, 363, 368, 372, 377, 377, 383, 387, 387, 401, 409, 411, 413, 428, 435, 448, 453, 483, 487, 496, 496, 522, 522, 560, 560, 568, 572, 587, 590, 629, 635, 642, 643, 675, 677, 740, 748, 761, 761, 789, 790], "L": [90, 90, 94, 94, 99, 99, 105, 105, 122, 122, 137, 137, 154, 154, 159, 159, 166, 166, 191, 191, 211, 211, 223, 223, 237, 237, 242, 242, 260, 260, 264, 264, 265, 265, 272, 272, 281, 281, 293, 293, 301, 301, 314, 314, 336, 336, 352, 352, 355, 355, 366, 366, 376, 376, 383, 383, 384, 384, 406, 406, 412, 412, 430, 430, 452, 452, 485, 485, 497, 497, 522, 522, 560, 560, 570, 570, 588, 588, 632, 632, 643, 643, 676, 676, 744, 744, 761, 761, 789, 789]}, "dispersion_cm-1": {"(ζ, 0, 0)": {"ζ = 0": [0, 0, 0, 68, 68, 68, 68, 106, 106, 112, 149, 155, 164, 168, 170, 178, 179, 179, 190, 190, 200, 200, 204, 209, 231, 240, 240, 243, 244, 244, 254, 267, 267, 273, 287, 293, 310, 310, 311, 312, 313, 330, 335, 335, 341, 341, 344, 347, 349, 361, 361, 366, 367, 368, 377, 377, 386, 394, 394, 398, 401, 418, 436, 437, 452, 455, 468, 470, 470, 513, 558, 558, 558, 558, 573, 605, 606, 609, 617, 617, 634, 634, 636, 636, 684, 752, 756, 794, 797, 800], "ζ = 1/4*": [51, 60, 73, 86, 91, 101, 103, 104, 112, 117, 142, 145, 150, 156, 163, 164, 168, 172, 190, 198, 205, 210, 213, 221, 236, 239, 246, 250, 251, 253, 258, 263, 268, 272, 278, 280, 284, 287, 298, 305, 307, 311, 326, 327, 336, 339, 344, 349, 352, 358, 362, 367, 375, 376, 380, 382, 388, 393, 394, 395, 420, 424, 426, 435, 446, 450, 474, 474, 512, 517, 531, 532, 552, 553, 570, 571, 600, 605, 616, 617, 642, 643, 655, 657, 727, 751, 759, 781, 790, 796], "ζ = 1/2": [88, 91, 93, 93, 96, 99, 106, 111, 116, 127, 135, 138, 150, 153, 157, 165, 167, 168, 180, 204, 205, 213, 216, 226, 236, 237, 246, 246, 252, 252, 255, 265, 268, 271, 275, 278, 280, 282, 285, 300, 301, 306, 309, 316, 336, 336, 347, 352, 356, 359, 363, 368, 372, 377, 377, 383, 387, 387, 401, 409, 411, 413, 428, 435, 448, 453, 483, 487, 496, 496, 522, 522, 560, 560, 568, 572, 587, 590, 629, 635, 642, 643, 675, 677, 740, 748, 761, 761, 789, 790]}, "(ζ, ζ, 0)": {"ζ = 0": [0, 0, 0, 68, 68, 68, 68, 106, 106, 112, 149, 155, 164, 168, 170, 178, 179, 179, 190, 190, 200, 200, 204, 209, 231, 240, 240, 243, 244, 244, 254, 267, 267, 273, 287, 293, 310, 310, 311, 312, 313, 330, 335, 335, 341, 341, 344, 347, 349, 361, 361, 366, 367, 368, 377, 377, 386, 394, 394, 398, 401, 418, 436, 437, 452, 455, 468, 470, 470, 513, 558, 558, 558, 558, 573, 605, 606, 609, 617, 617, 634, 634, 636, 636, 684, 752, 756, 794, 797, 800], "ζ = 1/3*": [92, 93, 93, 96, 96, 100, 118, 118, 118, 121, 121, 125, 149, 149, 156, 156, 184, 190, 190, 196, 196, 201, 206, 219, 229, 237, 246, 246, 253, 253, 256, 256, 268, 270, 270, 275, 275, 280, 291, 291, 307, 311, 333, 333, 333, 336, 343, 343, 364, 369, 370, 370, 370, 380, 380, 385, 385, 391, 408, 408, 420, 420, 433, 433, 437, 437, 477, 490, 492, 492, 494, 494, 571, 571, 575, 575, 580, 584, 632, 632, 637, 637, 715, 715, 722, 722, 759, 765, 786, 790], "ζ = 1/2": [88, 91, 93, 93, 96, 99, 106, 111, 116, 127, 135, 138, 150, 153, 157, 165, 167, 168, 180, 204, 205, 213, 216, 226, 236, 237, 246, 246, 252, 252, 255, 265, 268, 271, 275, 278, 280, 282, 285, 300, 301, 306, 309, 316, 336, 336, 347, 352, 356, 359, 363, 368, 372, 377, 377, 383, 387, 387, 401, 409, 411, 413, 428, 435, 448, 453, 483, 487, 496, 496, 522, 522, 560, 560, 568, 572, 587, 590, 629, 635, 642, 643, 675, 677, 740, 748, 761, 761, 789, 790]}, "(0, 0, ζ)": {"ζ = 0": [0, 0, 0, 68, 68, 68, 68, 106, 106, 112, 149, 155, 164, 164, 168, 179, 179, 180, 190, 190, 200, 200, 204, 209, 231, 240, 240, 243, 243, 254, 254, 267, 267, 270, 287, 310, 310, 311, 311, 313, 330, 335, 335, 341, 341, 344, 344, 349, 353, 361, 361, 367, 368, 373, 377, 377, 386, 386, 394, 394, 401, 401, 436, 452, 455, 465, 468, 468, 470, 470, 558, 558, 558, 558, 605, 605, 609, 609, 617, 617, 634, 634, 636, 636, 676, 684, 787, 794, 797, 800], "ζ = 1/4*": [17, 17, 37, 52, 52, 83, 83, 99, 103, 103, 149, 154, 165, 165, 173, 176, 176, 180, 193, 193, 199, 199, 204, 208, 236, 241, 241, 245, 245, 254, 254, 262, 264, 264, 294, 310, 311, 311, 311, 311, 333, 336, 336, 340, 340, 344, 346, 346, 358, 358, 358, 366, 370, 373, 378, 378, 385, 385, 396, 396, 401, 401, 438, 447, 460, 465, 468, 468, 469, 469, 558, 558, 558, 558, 606, 606, 608, 608, 617, 617, 634, 634, 636, 636, 679, 685, 789, 793, 798, 800], "ζ = 1/2": [35, 35, 35, 35, 71, 71, 95, 95, 95, 95, 152, 152, 170, 170, 170, 170, 178, 178, 197, 197, 197, 197, 205, 205, 244, 244, 244, 244, 248, 248, 258, 258, 258, 258, 303, 303, 311, 311, 311, 311, 338, 338, 338, 338, 338, 338, 351, 351, 351, 351, 363, 363, 372, 372, 382, 382, 382, 382, 398, 398, 398, 398, 442, 442, 464, 464, 469, 469, 469, 469, 558, 558, 558, 558, 607, 607, 607, 607, 617, 617, 635, 635, 635, 635, 684, 684, 791, 791, 799, 799]}}, "density_of_states": {"bin_width_cm-1": 50, "percent_of_modes": [0, 6, 8, 8, 9, 12, 10, 12, 7, 4, 3, 6, 5, 2, 2, 4, 0]}, "mean_frequency_cm-1": 360, "mean_frequency_by_element_cm-1": {"Mg": 314, "Mn": 189, "Ta": 181, "O": 448}, "debye_temperature_of_the_mean_frequency_K": 690, "widest_gap_cm-1": 0, "zero_point_energy_meV_per_atom": 66.9, "vibrational_free_energy_meV_per_atom": {"50 K": 67, "100 K": 65, "200 K": 57, "298 K": 42, "600 K": -42, "1000 K": -209}, "vibrational_entropy_J_per_K_mol_atoms": {"50 K": 1.0, "100 K": 4.1, "200 K": 11.8, "298 K": 18.7, "600 K": 33.7, "1000 K": 45.8}, "isochoric_heat_capacity_J_per_K_mol_atoms": {"50 K": 2.4, "100 K": 7.3, "200 K": 15.1, "298 K": 19.1, "600 K": 23.1, "1000 K": 24.3}, "isochoric_specific_heat_at_298_K_J_per_g_K": 0.431, "mean_on_site_force_constant_N_per_m": {"Mg": 154, "Mn": 134, "Ta": 577, "O": 218}, "rms_displacement_along_one_axis_at_298_K_Å": {"Mg": 0.075, "Mn": 0.078, "Ta": 0.059, "O": 0.076}, "rms_displacement_along_one_axis_at_0_K_Å": {"Mg": 0.05, "Mn": 0.043, "Ta": 0.028, "O": 0.054}, "rms_displacement_by_axis_at_298_K_Å": {"Mg": {"c": 0.081, "perpendicular to c": 0.072}, "Mn": {"c": 0.081, "perpendicular to c": 0.077}, "Ta": {"c": 0.056, "perpendicular to c": 0.061}, "O": {"c": 0.08, "perpendicular to c": 0.074}}}, "ground_state": {"method": "r²SCAN+U", "program": "dft", "energy_above_hull_meV_per_atom": 0, "magnetic_order": "antiferromagnetic"}, "notes_on_the_results": {"notes": ["The optical frequencies at Γ are without the shift of the longitudinal modes, which takes none above the highest.", "The zone's boundary is listed only where a wave doubles the cell. The softest mode there has 56% of its kinetic energy on Ta, 21% on O and 16% on Mn, and moves the atoms mostly perpendicular to c.", "The spectrum has no gap wider than 6 cm⁻¹.", "The forces are those of its calculated antiferromagnetic order at 0 K."]}, "run_times": {"this_property": ["r²SCAN+U single point, 71 runs (spin-polarised): from 22 s (30 atoms, 72 k-points) to 2.0 min (60 atoms, 36 k-points) on 16 vCPUs (AMD EPYC), summing to 80 min.", "PBEsol+U single point (30 atoms, 36 k-points, spin-polarised): 20 s on 4 vCPUs (AMD EPYC).", "PBEsol+U single point (30 atoms, 144 k-points, spin-polarised): 19 s on 16 vCPUs (AMD EPYC).", "PBEsol+U relaxation (30 atoms, 36 k-points, spin-polarised, 4 steps): 13 s on 16 vCPUs (AMD EPYC).", "PBEsol+U single point with band energies, 2 runs (30 atoms, 144 k-points, spin-polarised): 27 s (bands at 16 k-points) and 48 s (bands at 49 k-points) on 16 vCPUs (AMD EPYC).", "PBEsol+U DFPT permittivity and Born charges with their ground state (30 atoms, 36 k-points, further k-points of its own for the field's response, spin-polarised): 48 s on 16 vCPUs (AMD EPYC).", "phonopy, phonon spectrum and thermal properties from given force constants (30 atoms): 13 s on 4 vCPUs (AMD EPYC).", "phonopy, phonon density of states from given force constants (30 atoms): 6 s on 4 vCPUs (AMD EPYC).", "phonopy, phonon dispersion from given force constants (30 atoms): 4 s on 4 vCPUs (AMD EPYC).", "Together these used 22 vCPU-hours."]}}